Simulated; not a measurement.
{"formula": "K2SrZn2O4", "space_group": "C2/m", "property": "spin–orbit splittings at the band edges", "method": {"name": "r²SCAN with spin–orbit coupling", "program": "dft", "known_error": "In our tests on 11 semiconductors with no atom heavier than tellurium, r²SCAN's split-off energies were typically 5% under the measured ones (in Carrier and Wei, arXiv:cond-mat/0403409), while its gaps are usually too narrow, and its spin splittings have had only one test against measurement (Sakano et al., arXiv:1205.3005)."}, "notes": ["The bands, and so the gap, were made self-consistent with spin–orbit coupling, with no atom moved.", "The crystal has an inversion, which with time reversal keeps every level twofold, so no band's spins are split.", "Coordinates of k are in the reciprocal axes of the conventional cell.", "The remaining notes are on the crystal's structure and ground state.", "The gap of an oxide of Zn, Cd, In or tetravalent Sn in r²SCAN is often half the real one."], "values": {"r²SCAN_gap_without_the_coupling_eV": 2.47, "r²SCAN_gap_with_the_coupling_eV": 2.47, "valence_top_at": "zone-boundary point k = (0, 0, 0.5)", "conduction_bottom_at": "Γ", "valence_spin_splitting_meV": 0, "valence_spin_splitting_coefficient_α_eV_Å": 0, "conduction_spin_splitting_meV": 0, "conduction_spin_splitting_coefficient_α_eV_Å": 0}, "structure": {"cell": {"a": 12.295, "b": 3.605, "c": 9.029, "beta": 130.73}, "sites": [["K", "4i", 0.1657, 0, 0.7724], ["Sr", "2a", 0, 0, 0], ["Zn", "4i", 0.3604, 0, 0.6315], ["O", "4i", 0.2298, 0, 0.3507], ["O", "4i", 0.4461, 0, 0.1374]], "relaxed_in": "r²SCAN", "starting_structure": "a calculated one from the Alexandria database"}, "ground_state": {"method": "r²SCAN", "program": "dft", "energy_above_hull_meV_per_atom": 9, "magnetic_order": "none"}, "notes_on_the_results": {"notes": ["Without the coupling, neither edge is a threefold level that lies clear of the other bands, so no split-off energy is given."]}, "run_times": {"this_property": ["r²SCAN+SOC single point with band energies (9 atoms, 81 k-points, with a search for the band edges over many further k-points): 11 s on 16 vCPUs (Intel Xeon)."]}}